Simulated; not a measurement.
{"formula": "Fe2Sb", "space_group": "P4/nmm", "property": "altermagnetism and spin splitting", "method": {"name": "r²SCAN", "program": "dft", "known_error": "Its classing of a given order agreed with a second analysis for all 137 antiferromagnets in our tests, so it is as sure as the calculated order and structure."}, "notes": ["In the calculated order, spins are parallel out to 4.06 Å, and opposed in all of the Fe2–Fe2 pairs at 4.24 Å and in none of the Fe1–Fe2 pairs at 4.73 Å. An element's sites are numbered as they come in the structure. The real crystal's pattern can be another.", "The values leave out spin–orbit coupling.", "The remaining notes are on the crystal's structure and ground state.", "r²SCAN puts the magnetic metals Cr, Fe and Co too low in energy beside many of their compounds, so one that has been made can seem unstable, most of all where that element is among its competing phases.", "r²SCAN can give a metal moments that are too large, or that the real one lacks, and can choose the wrong order."], "values": {"is_altermagnet": false, "largest_spin_moment_within_a_sphere_μB": 2.87}, "structure": {"origin_choice": 2, "cell": {"a": 4.025, "c": 6.038}, "sites": [["Fe", "2a", 0.75, 0.25, 0], ["Fe", "2c", 0.25, 0.25, 0.2398], ["Sb", "2c", 0.25, 0.25, 0.7025]], "relaxed_in": "r²SCAN", "starting_structure": "a guess, made by putting other elements into a known structure and scaling its cell"}, "ground_state": {"method": "r²SCAN", "program": "dft", "energy_above_hull_meV_per_atom": 42, "magnetic_order": "antiferromagnetic"}, "notes_on_the_results": {"notes": ["It isn't an altermagnet, since a translation takes one spin's atoms to the other's, which makes the two spins' bands the same at every k-point. None of the orders that were searched is one."]}}